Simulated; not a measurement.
{"formula": "MnAl6", "space_group": "Cmcm", "property": "vacancy", "of": {"defect": "Al vacancy", "site": ["Al", "8f", 0, 0.3582, 0.1001], "charge": 0}, "method": {"name": "r²SCAN supercell, relaxed in a fixed cell", "program": "dft", "known_error": "In 25 pure metals the vacancy's energy was 0.3 eV from the measured one on average and up to 1.1 eV off; no alloy or metallic compound was checked, and of magnetic compounds only two oxides, whose O vacancies were 0.3 and 0.9 eV too high."}, "notes": ["It is in an antiferromagnetic supercell of 56 atoms that repeats every 9.9 Å.", "An element's sites are numbered in the order in which the structure lists them.", "The remaining notes are on the crystal's structure and ground state.", "r²SCAN can give a metal moments that are too large, or that the real one lacks, and can choose the wrong order."], "caution": "Some of these results are doubtful; see the notes after them.", "structure": {"cell": {"a": 7.502, "b": 6.427, "c": 8.816}, "sites": [["Mn", "4c", 0, 0.0382, 0.25], ["Al", "8e", 0.1748, 0, 0], ["Al", "8f", 0, 0.3582, 0.1001], ["Al", "8g", 0.1834, 0.711, 0.25]], "relaxed_in": "r²SCAN", "starting_structure": "a calculated one from the Materials Project"}, "values": {"formation_energy_with_its_atom_put_in_its_element_eV": 0.87, "the_same_with_no_atom_moved_eV": 1.16, "element_as": "fcc Al (space group Fm-3m)", "change_of_net_moment_muB": 0.4}, "ground_state": {"method": "r²SCAN", "program": "dft", "energy_above_hull_meV_per_atom": 16, "magnetic_order": "antiferromagnetic"}, "notes_on_the_results": {"notes": ["Of the sites that DFT relaxed, the cheapest is Al2.", "Relaxing moves the nearest atoms: 1 Mn by 0.02 Å outwards; 8 Al by 0.04 to 0.20 Å inwards.", "The final run's finer k-points raised the vacancy's energy by 0.09 eV, which is included. A learned potential (PET-OMat) gave DFT its first guesses, and found no other low minimum by pushing the atoms around this vacancy. Also relaxed: Al1, 0.70 eV higher (its largest move is Al's 0.22 Å); Al3, 0.79 eV higher (its largest move is Mn's 0.10 Å). That comparison is only on the relaxation's coarser k-points.", "The crystal lies above a mixture that has elemental Al, so Al's chemical potential in it may be above the element's, which would raise the energy by as much."]}, "run_times": {"this_property": ["The learned potential PET-OMat, relaxations of a supercell with a vacancy (55 atoms, 3 defect positions): 40 s on 16 vCPUs (Intel Xeon).", "r²SCAN relaxation in a fixed cell, 4 runs (3×3×3 k-mesh, spin-polarised): from 58 s (56 atoms, 4 steps) to 88 s (55 atoms, 4 steps) on 16 vCPUs (AMD EPYC), summing to 4.5 min.", "r²SCAN single point, 5 runs (spin-polarised): from 29 s (14 atoms, 768 k-points) to 2.9 min (55 atoms, 192 k-points) on 16 vCPUs (AMD EPYC), summing to 6.0 min.", "r²SCAN single point (14 atoms, 108 k-points, spin-polarised): 19 s on 4 vCPUs (AMD EPYC).", "Together these used 3.0 vCPU-hours.", "Its runs, timed or not, include those on the perfect crystal, but not any shared ones behind its element's energy."]}}